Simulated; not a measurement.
{"formula": "RbAcSnS4", "space_group": "P2_1/m", "property": "band gap", "method": {"name": "HSE06, without phonons or spin–orbit coupling, but for the values that name the coupling", "program": "dft", "known_error": "In our tests on 150 semiconductors to which it gave 1 to 4 eV, HSE06 missed the measured gap by 0.3 eV on average, and was up to about 1 eV too narrow in ionic ones."}, "notes": ["The change that spin–orbit coupling makes to the gap is from HSE06 made self-consistent with it.", "Coordinates of k are in the reciprocal axes of the conventional cell."], "structure": {"cell": {"a": 7.062, "b": 6.893, "c": 9.044, "beta": 107.61}, "sites": [["Rb", "2e", 0.2344, 0.25, 0.4367], ["Ac", "2e", 0.2656, 0.25, 0.9427], ["Sn", "2e", 0.719, 0.25, 0.8118], ["S", "2e", 0.9208, 0.25, 0.0787], ["S", "2e", 0.9213, 0.25, 0.6471], ["S", "4f", 0.4904, 0.5135, 0.7781]], "relaxed_in": "r²SCAN+rVV10", "starting_structure": "a calculated one from the Alexandria database"}, "values": {"band_gap_eV": 3.27, "gap_type": "indirect", "valence_top_at": "Γ", "conduction_bottom_at": "zone-boundary point k = (0.5, 0, 0)", "least_direct_gap_eV": 3.34, "least_direct_gap_at": "Γ", "band_gap_with_spin_orbit_eV": 3.27, "least_direct_gap_with_spin_orbit_eV": 3.33}, "ground_state": {"method": "r²SCAN+rVV10", "program": "dft", "energy_above_hull_meV_per_atom": 14, "band_gap_eV": 2.68, "band_gap_with_spin_orbit_eV": 2.68, "magnetic_order": "none"}, "run_times": {"this_property": ["HSE06 single point with band energies (14 atoms, 24 k-points, bands at 3 k-points): 23 s on 32 vCPUs (Intel Xeon).", "HSE06 single point with band energies (14 atoms, 12 k-points, bands at 1 k-point): 12 s on 16 vCPUs (AMD EPYC).", "HSE06+SOC single point with band energies (14 atoms, 12 k-points, bands at 1 k-point): 6.5 min on 32 vCPUs (Intel Xeon).", "Together these used 3.7 vCPU-hours."]}}